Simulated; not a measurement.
{"formula": "KTlPdBr4", "space_group": "Pmmm", "property": "spin–orbit splittings at the band edges", "method": {"name": "r²SCAN with spin–orbit coupling", "program": "dft", "known_error": "In our tests on 11 semiconductors with no atom heavier than tellurium, r²SCAN's split-off energies were typically 5% under the measured ones (in Carrier and Wei, arXiv:cond-mat/0403409), while its gaps are usually too narrow, and its spin splittings have had only one test against measurement (Sakano et al., arXiv:1205.3005)."}, "notes": ["The bands, and so the gap, were made self-consistent with spin–orbit coupling, with no atom moved.", "The crystal has an inversion, which with time reversal keeps every level twofold, so no band's spins are split.", "Coordinates of k are in the reciprocal axes of the conventional cell.", "The remaining notes are on the crystal's structure and ground state.", "In our tests on compounds of Rh, Ir, Pd, Pt or Au with oxygen or a halogen, the gap in r²SCAN+rVV10 was typically 30 to 50% narrower than HSE06's, which may itself be too wide."], "values": {"r²SCAN_gap_without_the_coupling_eV": 1.17, "r²SCAN_gap_with_the_coupling_eV": 1.1, "valence_top_at": "zone-boundary point k = (0, 0.5, 0)", "conduction_bottom_at": "zone-boundary point k = (0, 0.5, 0.5)", "valence_spin_splitting_meV": 0, "valence_spin_splitting_coefficient_α_eV_Å": 0, "conduction_spin_splitting_meV": 0, "conduction_spin_splitting_coefficient_α_eV_Å": 0}, "structure": {"cell": {"a": 4.232, "b": 7.354, "c": 7.422}, "sites": [["K", "1a", 0, 0, 0], ["Tl", "1g", 0, 0.5, 0.5], ["Pd", "1f", 0.5, 0.5, 0], ["Br", "4v", 0.5, 0.2631, 0.233]], "relaxed_in": "r²SCAN+rVV10", "starting_structure": "a calculated one from the Open Quantum Materials Database"}, "ground_state": {"method": "r²SCAN+rVV10", "program": "dft", "energy_above_hull_meV_per_atom": 7, "magnetic_order": "none"}, "notes_on_the_results": {"notes": ["Without the coupling, neither edge is a threefold level that lies clear of the other bands, so no split-off energy is given."]}, "run_times": {"this_property": ["r²SCAN single point, 2 runs (7 atoms): 11 s (54 k-points) and 19 s (160 k-points) on 4 vCPUs (Intel Xeon).", "r²SCAN single point with band energies, 3 runs (7 atoms, 54 k-points): from 14 s (bands at 7 k-points) to 21 s (bands at 69 k-points) on 4 vCPUs (Intel Xeon), summing to 51 s.", "r²SCAN+SOC single point with band energies (7 atoms, 54 k-points, with a search for the band edges over many further k-points): 11 s on 16 vCPUs (Intel Xeon).", "Together these used 8.3 vCPU-minutes."]}}